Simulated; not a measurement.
{"formula": "K2InGaBr4", "space_group": "P2/m", "property": "electric field gradients and quadrupole couplings", "method": {"name": "r²SCAN+rVV10", "program": "dft", "known_error": "In our tests on 74 crystals, 83 quadrupole couplings of various elements lay typically 10% from the measured ones, and within 25% four times in five, though small ones can be far off."}, "notes": ["The gradients are for atoms at rest. Vzz is the tensor's principal value of largest size. A coupling is the size of eQVzz/h, for the isotope's tabulated quadrupole moment Q (Stone, IAEA, INDC(NDS)-0833, 2021). A site's number counts its element's sites in the structure's order.", "Spin–orbit coupling is left out, which can move the gradients at and beside In. In our tests it moved some heavy elements' by next to nothing, and Bi's in Bi₂Se₃ by over half.", "The remaining notes are on the crystal's structure and ground state.", "The gap of a halide in r²SCAN+rVV10 is typically 25 to 35% too narrow, by our tests."], "values": {"sites": {"K1": {"Vzz_1e21_V_per_m2": -0.21, "asymmetry": 0.71, "isotope": "39K", "quadrupole_coupling_size_MHz": 0.307, "highest_NQR_line_MHz": 0.166}, "K2": {"Vzz_1e21_V_per_m2": 0.26, "asymmetry": 0.78, "isotope": "39K", "quadrupole_coupling_size_MHz": 0.386, "highest_NQR_line_MHz": 0.212}, "In": {"Vzz_1e21_V_per_m2": -0.37, "asymmetry": 0.09, "isotope": "115In", "quadrupole_coupling_size_MHz": 6.95, "highest_NQR_line_MHz": 1.16}, "Ga": {"Vzz_1e21_V_per_m2": 0.122, "asymmetry": 0.08, "isotope": "69Ga", "quadrupole_coupling_size_MHz": 0.506, "highest_NQR_line_MHz": 0.254}, "Br1": {"Vzz_1e21_V_per_m2": 1.68, "asymmetry": 0.39, "Vzz_axis": "along its bonds to Ga and K", "isotope": "79Br", "quadrupole_coupling_size_MHz": 12.5, "highest_NQR_line_MHz": 6.41}, "Br2": {"Vzz_1e21_V_per_m2": -1.64, "asymmetry": 0.22, "Vzz_axis": "along its bonds to In and K", "isotope": "79Br", "quadrupole_coupling_size_MHz": 12.2, "highest_NQR_line_MHz": 6.16}}}, "structure": {"cell": {"a": 7.939, "b": 4.575, "c": 7.953, "beta": 109.35}, "sites": [["K", "1a", 0, 0, 0], ["K", "1f", 0, 0.5, 0.5], ["In", "1e", 0.5, 0.5, 0], ["Ga", "1g", 0.5, 0, 0.5], ["Br", "2m", 0.2498, 0, 0.7418], ["Br", "2n", 0.2554, 0.5, 0.2594]], "relaxed_in": "r²SCAN+rVV10", "starting_structure": "a calculated one from the Alexandria database"}, "ground_state": {"method": "r²SCAN+rVV10", "program": "dft", "energy_above_hull_meV_per_atom": 103, "magnetic_order": "none"}, "notes_on_the_results": {"notes": ["By Löwdin's projections, Br1's p orbital along the axis of Vzz holds 1.85 electrons, and the two across it 1.85 each on average; Br2's p orbital along the axis of Vzz holds 1.85 electrons, and the two across it 1.85 each on average. These counts move charge from anions to cations, so they compare only between sites with like neighbours, and to about 0.03 electron. In our tests an imbalance of under 0.2 electron followed the gradient poorly."]}, "run_times": {"this_property": ["r²SCAN+rVV10 single point with electric field gradients (8 atoms, 128 k-points): 25 s on 4 vCPUs (Intel Xeon).", "r²SCAN+rVV10 single point (8 atoms, 128 k-points): 34 s on 4 vCPUs (Intel Xeon).", "Together these used 3.9 vCPU-minutes."]}}